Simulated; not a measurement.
{"formula": "C9H10CoO9", "space_group": "P-1", "property": "refractive index and optical absorption", "method": {"name": "r²SCAN+U+rVV10 by independent particles, moved to HSE06's gap, without excitons, local fields, phonons or spin–orbit coupling", "program": "dft", "known_error": "We have no test on magnets, and in our tests on 54 other crystals with direct gaps over 1.2 eV, it missed the refractive index measured below the gap by 3% on average."}, "notes": ["In a magnet one shift for all transitions is crude, and those within an ion's own shell, which colour many such crystals, are missing. Local fields would lower the index and the absorption most for light polarised perpendicular to its layers. In our tests on four layered semiconductors, that index less the one within the layers was 0.2 to 0.6 too high, so a large birefringence may be half the real one, and a small one many times too small or of the wrong sign.", "The onsets share the error of HSE06's gap. In our tests on 44 magnetic insulators of 3d metals, HSE06 missed the measured gap, mostly an edge of absorption, by 0.7 eV on average, and was usually too wide.", "Coordinates of k are in the reciprocal axes of the conventional cell.", "The remaining notes are on the crystal's structure and ground state.", "In our tests on oxides, the gap in r²SCAN with a U missed measured ones by 0.5 eV on average, and was about as often too wide as too narrow.", "r²SCAN+U+rVV10 can choose the wrong magnetic order, or give one to a crystal that really has none."], "values": {"refractive_index_at_long_wavelengths": 1.73, "electronic_permittivity": 2.99, "refractive_index_at_589_nm": 1.77, "refractive_index_at_589_nm_by_polarisation": {"at 13° from b": 1.58, "at 25° from a": 1.81, "at 16° from c": 1.91}, "birefringence_at_long_wavelengths": 0.286, "birefringence_at_589_nm": 0.328, "abbe_number": 23, "onset_of_direct_absorption_at_1_per_μm_eV": 4.16, "onset_above_band_gap_eV": 0.48, "onset_of_direct_absorption_at_10_per_μm_eV": 4.68, "direct_absorption_at_589_nm_per_μm": 0, "efficiency_of_an_ideal_solar_cell_0.5_μm_thick_by_direct_absorption_percent": 0.1}, "structure": {"cell": {"a": 6.81, "b": 7.143, "c": 12.407, "alpha": 76.38, "beta": 88.75, "gamma": 65.26}, "sites": [["Co", "1a", 0, 0, 0], ["Co", "1e", 0.5, 0.5, 0], ["H", "2i", -0.0169, 0.3079, 0.6322], ["H", "2i", 0.0185, 0.3311, 0.2315], ["H", "2i", 0.0756, 0.0921, 0.2269], ["H", "2i", 0.0966, 0.6155, 0.0382], ["H", "2i", 0.1138, 0.6844, 0.9016], ["H", "2i", 0.1628, 0.2915, 0.4558], ["H", "2i", 0.168, 0.7847, 0.6459], ["H", "2i", 0.2489, 0.8078, 0.3744], ["H", "2i", 0.4333, 0.8654, 0.8832], ["H", "2i", 0.4628, 0.2832, 0.1981], ["C", "2i", 0.1532, 0.2594, 0.8327], ["C", "2i", 0.1515, 0.282, 0.6303], ["C", "2i", 0.251, 0.2742, 0.5318], ["C", "2i", 0.2661, 0.2599, 0.7275], ["C", "2i", 0.3999, 0.7809, 0.1705], ["C", "2i", 0.4165, 0.7839, 0.3723], ["C", "2i", 0.4358, 0.7512, 0.5784], ["C", "2i", 0.4667, 0.2443, 0.5298], ["C", "2i", 0.4844, 0.2251, 0.7266], ["O", "2i", -0.0037, 0.4258, 0.8422], ["O", "2i", 0.0358, 0.7796, 0.7555], ["O", "2i", 0.1585, 0.687, 0.976], ["O", "2i", 0.1976, 0.899, 0.1515], ["O", "2i", 0.2169, 0.0812, 0.904], ["O", "2i", 0.2296, 0.787, 0.5713], ["O", "2i", 0.4533, 0.2741, 0.1209], ["O", "2i", 0.4571, 0.2854, 0.335], ["O", "2i", 0.4836, 0.3364, 0.888]], "relaxed_in": "r²SCAN+U+rVV10 (U = 2.3 eV on Co)", "starting_structure": "a measured one from the Crystallography Open Database"}, "ground_state": {"method": "r²SCAN+U+rVV10", "program": "dft", "energy_above_hull_meV_per_atom": 111, "magnetic_order": "ferrimagnetic"}, "notes_on_the_results": {"notes": ["Every transition is moved up by 0.84 eV, which makes the least direct gap 3.79 eV, as in HSE06. The band gap in HSE06 is 3.68 eV, and without a phonon or the flip of a spin nothing is absorbed between the two.", "The transition across r²SCAN+U+rVV10's least direct gap, at a point near k = (0.18, 0.36, 0.3), is weak: its Kane energy 2|p|²/m is 0.02 eV, as a mean over polarisations. The first transition at that point whose mean Kane energy is 1 eV or more lies 1.04 eV higher.", "Direct absorption that is under 1 per μm, but can still matter in a thick piece, begins at the least direct gap of 3.79 eV.", "Some polarisation reaches 1 per μm at 3.80 eV, and at 4.37 eV all of them do, a spread of 0.56 eV. The first polarisation lies at 39° from b and the last nearly perpendicular to the ac plane, 65° apart. In between, the strongest absorption falls back to 0.79 per μm, at 4.09 eV.", "Up to 11 eV, the mean ε₂, smoothed by 0.1 eV, has 5 peaks, of which the lowest in energy and the most prominent are 3.4 at 5.0 eV, 2.7 at 5.7 eV, 2.0 at 6.3 eV and 1.6 at 7.5 eV.", "The remaining notes are on the crystal's structure and ground state.", "Its opposed Co moments are equal, as in an antiferromagnet, and it counts as ferrimagnetic only because no symmetry relates their sites."]}, "run_times": {"this_property": ["HSE06 single point with band energies (58 atoms, 18 k-points, bands at 8 k-points, spin-polarised): 3.3 min on 32 vCPUs (Intel Xeon).", "r²SCAN+U+rVV10 single point with independent-particle optics (58 atoms, 80 k-points, 261 bands, k·p interpolation between the k-points, spin-polarised): 3.6 min on 16 vCPUs (Intel Xeon).", "r²SCAN+U+rVV10 single point with independent-particle optics (58 atoms, 80 k-points, 1 k-point for the optics, 90 empty bands, spin-polarised): 6.1 min on 16 vCPUs (Intel Xeon).", "Together these used 4.3 vCPU-hours."]}}